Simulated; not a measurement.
{"formula": "MgZnF4", "space_group": "Pnc2", "property": "Bader charges", "method": {"name": "r²SCAN, with Bader's analysis of the density", "program": "our DFT code", "known_error": "In our tests on over 100 crystals, our DFT code's and VASP's mean charges of an element differed by 0.01 e in the median, and by about 0.3 e at most, in perchlorates, where our DFT code's match a calculation with all the electrons."}, "notes": ["A Bader charge is not an oxidation state: in a salt it's usually smaller, and in an alloy it also counts how the atoms share the space.", "Our own script averages the atoms' charges, and gives any maximum of the density on a bond between two like atoms of a non-metal or metalloid to those atoms.", "The remaining notes are on the crystal's structure and ground state.", "The gap of a halide in r²SCAN is typically 25 to 35% too narrow, by our tests."], "values": {"mean_charges_e": {"Mg": 1.8, "Zn": 1.53, "F": -0.83}, "mean_basin_volumes_Å3": {"Mg": 4.5, "Zn": 8.6, "F": 13.3}}, "structure": {"cell": {"a": 5.096, "b": 4.63, "c": 5.606}, "sites": [["Mg", "2a", 0, 0, 0], ["Zn", "2b", 0.5, 0, 0.3183], ["F", "4c", 0.1631, 0.2331, 0.2685], ["F", "4c", 0.3268, 0.7276, 0.5407]], "relaxed_in": "r²SCAN", "starting_structure": "a calculated one from the Alexandria database"}, "ground_state": {"method": "r²SCAN", "program": "our DFT code", "energy_above_hull_meV_per_atom": 6, "magnetic_order": "none"}, "run_times": {"this_property": ["Our DFT code, r²SCAN single point with Bader charges (12 atoms, 300 k-points): 20 s on 4 vCPUs (AMD EPYC)."]}}